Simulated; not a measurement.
{"formula": "ZnAl2Se4", "space_group": "Pm", "property": "refractive index and optical absorption", "method": {"name": "r²SCAN+rVV10 by independent particles, moved to HSE06's gap, without excitons, local fields, phonons or spin–orbit coupling", "program": "dft", "known_error": "In our tests on 54 crystals with direct gaps over 1.2 eV, it missed the refractive index measured below the gap by 3% on average, while Abbe numbers were about a quarter too high, and absorption near the edge was often only half the measured."}, "notes": ["The onsets share the error of HSE06's gap. In our tests on 150 semiconductors to which it gave 1 to 4 eV, HSE06 missed the measured gap by 0.3 eV on average, and was up to about 1 eV too narrow in ionic ones.", "The remaining notes are on the crystal's structure and ground state.", "The gap in r²SCAN+rVV10 is typically 20 to 30% too narrow, by our tests."], "caution": "The crystal's structure or ground state is in some doubt; see the notes after the results.", "structure": {"cell": {"a": 6.404, "b": 3.826, "c": 6.822, "beta": 90.28}, "sites": [["Zn", "1a", 0, 0, 0], ["Al", "1b", 0.0102, 0.5, 0.4813], ["Al", "1b", 0.4619, 0.5, 0.8029], ["Se", "1a", 0.3794, 0, 0.0054], ["Se", "1a", 0.8464, 0, 0.3257], ["Se", "1b", 0.3711, 0.5, 0.4766], ["Se", "1b", 0.854, 0.5, 0.8124]], "relaxed_in": "r²SCAN+rVV10", "starting_structure": "a calculated one from the Materials Project"}, "values": {"refractive_index_at_long_wavelengths": 2.4, "electronic_permittivity": 5.77, "refractive_index_at_589_nm": 2.53, "refractive_index_at_589_nm_by_polarisation": {"along b": 2.48, "nearly perpendicular to the ab plane": 2.53, "at 3° from a": 2.57}, "birefringence_at_long_wavelengths": 0.083, "birefringence_at_589_nm": 0.09, "abbe_number": null, "onset_of_direct_absorption_at_1_per_μm_eV": 3.22, "onset_above_band_gap_eV": 1.07, "onset_of_direct_absorption_at_10_per_μm_eV": 4.09, "direct_absorption_at_589_nm_per_μm": 0, "efficiency_of_an_ideal_solar_cell_0.5_μm_thick_by_direct_absorption_percent": 4.9}, "ground_state": {"method": "r²SCAN+rVV10", "program": "dft", "energy_above_hull_meV_per_atom": 53, "magnetic_order": "none"}, "notes_on_the_results": {"notes": ["Every transition is moved up by 0.48 eV, which makes the least direct gap 2.15 eV, as in HSE06. That is also its band gap.", "The transition across r²SCAN+rVV10's least direct gap, at Γ, is weak: its Kane energy 2|p|²/m is 0.31 eV, as a mean over polarisations. The first transition at that point whose mean Kane energy is 1 eV or more lies 1.01 eV higher.", "Direct absorption that is under 1 per μm, but can still matter in a thick piece, begins at the least direct gap of 2.15 eV.", "Some polarisation reaches 1 per μm at 3.03 eV, and at 3.35 eV all of them do, a spread of 0.32 eV. The first polarisation lies along b and the last along b, 0° apart.", "Up to 9 eV, the mean ε₂, smoothed by 0.1 eV, has a peak of 12 at 5.9 eV.", "The mean index rises by 0.0989 from 656 to 486 nm, for an Abbe number of 15.5, which doesn't count, since the crystal absorbs at or near those wavelengths.", "Sunlight (AM1.5G) offers 11.6 mA/cm² above the band gap of 2.15 eV, of which a film 500 nm thick on a mirror, with no reflection at its front, absorbs 3.0. With only the radiative loss of a perfect absorber with that gap, a film's efficiency would be 4.9%.", "The remaining notes are on the crystal's structure and ground state.", "The crystal lies 53 meV per atom above another structure of this formula, a measured one (COD 1537366) in space group I-4."]}, "run_times": {"this_property": ["HSE06 single point with band energies (7 atoms, 54 k-points, bands at 5 k-points): 15 s on 16 vCPUs (AMD EPYC).", "r²SCAN+rVV10 single point with independent-particle optics (7 atoms, 90 k-points, 45-point k-mesh for the optics, 73 bands, k·p interpolation between the k-points): 42 s on 4 vCPUs (AMD EPYC).", "r²SCAN+rVV10 single point with independent-particle optics (7 atoms, 90 k-points, 1 k-point for the optics, 13 empty bands): 27 s on 4 vCPUs (AMD EPYC).", "Together these used 8.6 vCPU-minutes."]}}